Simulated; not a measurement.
{"formula": "Ti2NbZn6", "space_group": "P6/mmm", "property": "altermagnetism and spin splitting", "method": {"name": "r²SCAN", "program": "dft", "known_error": "Its classing of a given order agreed with a second analysis for all 137 antiferromagnets in our tests, so it is as sure as the calculated order and structure."}, "caution": "The crystal's structure or ground state is in some doubt; see the notes after the results.", "values": {"is_altermagnet": false, "largest_spin_moment_within_a_sphere_μB": 0.48}, "structure": {"cell": {"a": 7.307, "c": 2.93}, "sites": [["Ti", "2c", "1/3", "2/3", 0], ["Nb", "1a", 0, 0, 0], ["Zn", "6k", 0.3341, 0, 0.5]], "relaxed_in": "r²SCAN", "starting_structure": "a calculated one from the Alexandria database"}, "ground_state": {"method": "r²SCAN", "program": "dft", "energy_above_hull_meV_per_atom": 86, "magnetic_order": "antiferromagnetic", "kind_of_order_is_decided_in_this_method": false}, "notes_on_the_results": {"notes": ["In the calculated order, spins are parallel out to 2.93 Å, and opposed in 2/3 of the Ti–Ti pairs at 4.22 Å and in 2/3 at 5.14 Å. The real crystal's pattern can be another.", "It isn't an altermagnet, since a translation takes one spin's atoms to the other's, which makes the two spins' bands the same at every k-point. None of the orders that were searched is one.", "The remaining notes are on the crystal's structure and ground state.", "The magnetic order is undecided, since the lowest states are too close to rank with confidence. DFT often gives a metal weak moments that the real one lacks, so this one's may not be real."]}}